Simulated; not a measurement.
{"formula": "K2TeI6", "space_group": "P2_1/c", "property": "large polarons", "method": {"name": "r²SCAN+rVV10, by Fröhlich's model and Feynman's solution of it, from the band masses, the Born charges and the vibrations at Γ, with the response to a field in r²SCAN", "program": "dft", "known_error": "In our tests on six simple semiconductors and halides, the electrons' coupling lay within 20% of the value that follows from measurements in five (listed by Devreese, arXiv:cond-mat/0004497) and was half of it in CuCl (whose measured phonon we took from memory), and holes, edges of d or f bands and compounds of Pb, Bi or Po weren't tested."}, "notes": ["Spin–orbit coupling is left out. Where an edge is made of the levels of Te or I, other than s levels, it can change that carrier's mass severalfold, and the other values change with the mass.", "Masses are in electron masses, at the polar phonons' energy from each band edge, and α is the Fröhlich coupling. The model leaves out short-range forces, which can trap a carrier whatever its α.", "Here k is in the reciprocal vectors of the cell that is given.", "The remaining notes are on the crystal's structure and ground state.", "The gap of a halide in r²SCAN+rVV10 is typically 25 to 35% too narrow, by our tests.", "With spin–orbit coupling a gap in r²SCAN+rVV10 is usually too narrow, so it needn't be nearer the real one than the gap without."], "caution": "The crystal's structure or ground state is in some doubt; see the notes after the results.", "structure": {"cell": {"a": 7.889, "b": 8.269, "c": 13.759, "beta": 124.45}, "sites": [["K", "4e", 0.2818, 0.0854, 0.7532], ["Te", "2a", 0, 0, 0], ["I", "4e", 0.1636, 0.0047, 0.2533], ["I", "4e", 0.2307, 0.6976, 0.0382], ["I", "4e", 0.3529, 0.1968, 0.0466]], "relaxed_in": "r²SCAN+rVV10", "starting_structure": "a calculated one from the Materials Project"}, "values": {"electron_frohlich_coupling": 1.86, "electron_polaron_binding_meV": 32, "electron_polaron_mass_m_e": 0.97, "hole_frohlich_coupling": 2.79, "hole_polaron_binding_meV": 49, "hole_polaron_mass_m_e": 2.9, "mean_longitudinal_polar_phonon_meV": 17}, "ground_state": {"method": "r²SCAN+rVV10", "program": "dft", "energy_above_hull_meV_per_atom": 0, "magnetic_order": "none"}, "notes_on_the_results": {"notes": ["ε∞ is 5.18 and ε₀ is 8.55, and 1/ε∞ − 1/ε₀, as a mean over directions, is 0.0759. The longitudinal polar modes that screen most lie between 8 and 22 meV.", "Electrons, at the zone-boundary point k = (0.5, 0, 0): the conductivity mass is 0.67, and α uses ⟨√m⟩² = 0.70, over 2 bands. Summed over the polar modes, α is 1.86, and with a mean phonon of 17 meV the length √(ħ/2mω) is 18.1 Å. The polaron is bound by 31.8 meV, and its mass is 0.97. The bands' mixing, which is left out, would make the polaron heavier. By direction and band, the masses run from about 0.45 to 1.4 or more, so one mass stands for them only roughly. Another valley at the zone-boundary point k = (0, 0.5, 0.5), 0.15 eV further from the gap, is left out.", "Holes, at Γ: the conductivity mass is 1.2, and α uses ⟨√m⟩² = 1.6. Summed over the polar modes, α is 2.79, and with a mean phonon of 17 meV the length √(ħ/2mω) is 12.0 Å. The polaron is bound by 48.6 meV, and its mass is 2.9. With the band's anisotropy, the coupling is taken to add to the polaron's mass as α = 3.73 would in a round band. By direction and band, the masses run from about 0.53 to 4.3 or more, so one mass stands for them only roughly.", "The remaining notes are on the crystal's structure and ground state.", "Only estimates put some other structures of this formula higher, so one may still be lower. They rest partly on a stored DFT result in the DFT code's r²SCAN, shifted by a fit to the scale of the DFT code's r²SCAN+rVV10, and partly on a structure that a learned potential relaxed, and DFT didn't.", "The ground state's band edges weren't searched for again with spin–orbit coupling, so its gap with that may be too wide."]}, "run_times": {"this_property": ["r²SCAN+rVV10 finite-difference Γ-point phonons with their ground state (18 atoms, 24 k-points): 7.3 min on 16 vCPUs (Intel Xeon).", "r²SCAN DFPT permittivity and Born charges with their ground state (18 atoms, 24 k-points, further k-points of its own for the field's response): 3.3 min on 16 vCPUs (Intel Xeon).", "r²SCAN+rVV10 single point with band energies, 7 runs (18 atoms, 18 k-points): from 6 s (bands at 15 k-points) to 79 s (bands at 105 k-points) on 16 vCPUs, summing to 2.8 min.", "r²SCAN+rVV10 single point with band energies (18 atoms, 18 k-points, bands at 1 k-point): 28 s on 4 vCPUs (Intel Xeon).", "Together these used 3.6 vCPU-hours."]}}